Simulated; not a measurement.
{"formula": "Cs5NpS6", "space_group": "C2/m", "property": "spin–orbit splittings at the band edges", "method": {"name": "r²SCAN with spin–orbit coupling", "program": "dft", "known_error": "In our tests on 11 semiconductors with no atom heavier than tellurium, r²SCAN's split-off energies were typically 5% under the measured ones (in Carrier and Wei, arXiv:cond-mat/0403409), while its gaps are usually too narrow, and its spin splittings have had only one test against measurement (Sakano et al., arXiv:1205.3005)."}, "notes": ["The bands, and so the gap, were made self-consistent with spin–orbit coupling, with no atom moved.", "The crystal has an inversion, which with time reversal keeps every level twofold, so no band's spins are split.", "Coordinates of k are in the reciprocal axes of the conventional cell.", "The remaining notes are on the crystal's structure and ground state.", "With spin–orbit coupling a gap in r²SCAN+rVV10 is usually too narrow, so it needn't be nearer the real one than the gap without."], "caution": "The crystal's structure or ground state is in some doubt; see the notes after the results.", "structure": {"cell": {"a": 8.311, "b": 13.914, "c": 7.864, "beta": 110.07}, "sites": [["Cs", "2a", 0, 0, 0], ["Cs", "4g", 0, 0.3171, 0], ["Cs", "4h", 0, 0.1617, 0.5], ["Np", "2d", 0, 0.5, 0.5], ["S", "4i", 0.3245, 0, 0.7029], ["S", "8j", 0.1903, 0.3724, 0.6937]], "relaxed_in": "r²SCAN+rVV10", "starting_structure": "a calculated one from the Alexandria database"}, "values": {"r²SCAN_gap_without_the_coupling_eV": 0.62, "r²SCAN_gap_with_the_coupling_eV": 0.46, "valence_top_at": "zone-boundary point k = (0.5, 0.5, −0.5)", "conduction_bottom_at": "zone-boundary point k = (0, 0, 0.5)", "valence_spin_splitting_meV": 0, "valence_spin_splitting_coefficient_α_eV_Å": 0, "conduction_spin_splitting_meV": 0, "conduction_spin_splitting_coefficient_α_eV_Å": 0}, "ground_state": {"method": "r²SCAN+rVV10", "program": "dft", "energy_above_hull_meV_per_atom": 108, "magnetic_order": "none"}, "notes_on_the_results": {"notes": ["Without the coupling, neither edge is a threefold level that lies clear of the other bands, so no split-off energy is given.", "The remaining notes are on the crystal's structure and ground state.", "At its size, the gap in r²SCAN+rVV10 is typically 20 to 40% too narrow, by our tests, and can be under half the real one."]}, "run_times": {"this_property": ["r²SCAN single point, 2 runs (12 atoms): 29 s (3×3×3 k-mesh) and 44 s (96 k-points) on 4 vCPUs (Intel Xeon).", "r²SCAN single point with band energies, 2 runs (12 atoms, 4×4×4 k-mesh): 6 s (bands at 36 k-points) and 9 s (bands at 106 k-points) on 16 vCPUs (AMD EPYC).", "r²SCAN+SOC single point with band energies (12 atoms, 36 k-points, with a search for the band edges over many further k-points): 9.3 min on 16 vCPUs (Intel Xeon).", "Together these used 2.6 vCPU-hours."]}}